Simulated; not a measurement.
{"formula": "MgScNb2N4", "space_group": "P2/m", "property": "orbital make-up of the electronic states", "method": {"name": "r²SCAN, with Löwdin's projections of the states", "program": "our DFT code", "known_error": "In our tests on 61 crystals, our DFT code and VASP agreed within 0.05 eV on a centre and 1 point on a share nine times in ten, but another choice of orbitals often changes a share by 10 to 60% of itself, and typically moves a centre by 0.1 eV, or by 0.3 for an early metal's d and 0.7 for a metal's p."}, "notes": ["Our DFT code projects the states on free atoms' orbitals, made orthogonal by Löwdin's method, and our own script averages over energy, so counts and shares are approximate.", "A shell's centre is the mean energy of the middle 80% of its filled states, over all its element's atoms, and its marks are the means around their 10% and 90% points. Its count includes its share of the bonds, so a formally empty shell has one too.", "What a shell has below the lowest energy that is counted, as in the 2s bands of N, O and F, is left out, so its count can be short.", "Energies are from the Fermi level, and states are counted down to −12 eV. A shell may have gaps between its marks, so its centre is a mean and needn't be a level. Weight in a distant band can pull a mark far out, and the centre too.", "Densities of states are of both spins, and are converged to about 5%, except beside narrow peaks and in dips. Those at the Fermi level are averaged over about 0.1 eV, so beside a steep edge they take in its tail.", "The rest of the states lies in shells that aren't named, such as most elements' outer s, or in no orbital, as between the atoms. Most metals' empty p shells aren't projected on, so their neighbours' counts and shares take in part of that weight.", "The d shell of Sc is wide enough to take in part of the neighbours' states, so its weight in the filled states and at the Fermi level can be too high."], "structure": {"cell": {"a": 5.326, "b": 3.085, "c": 5.485, "beta": 108.96}, "sites": [["Mg", "1a", 0, 0, 0], ["Sc", "1e", 0.5, 0.5, 0], ["Nb", "1f", 0, 0.5, 0.5], ["Nb", "1g", 0.5, 0, 0.5], ["N", "2m", 0.2461, 0, 0.7484], ["N", "2n", 0.2499, 0.5, 0.2541]], "relaxed_in": "r²SCAN", "starting_structure": "a calculated one from the Alexandria database"}, "values": {"filled_shells": {"Sc 3d": {"electrons_per_atom": 1.6, "centre_eV": -4.3, "lower_mark_eV": -6.5, "upper_mark_eV": -0.8}, "Nb 4d": {"electrons_per_atom": 3.3, "centre_eV": -4.31, "lower_mark_eV": -6.9, "upper_mark_eV": -0.4}, "N 2p": {"electrons_per_atom": 4.3, "centre_eV": -4.88, "lower_mark_eV": -6.8, "upper_mark_eV": -2.9}}, "states_at_the_fermi_level_per_eV_per_atom": 0.39, "mean_states_per_eV_per_atom_in_ranges_from_the_fermi_level": {"−1.5 to 0 eV": 0.22, "−0.3 to 0 eV": 0.33, "0 to 0.3 eV": 0.37, "0 to 1.5 eV": 0.34}, "shares_at_the_fermi_level_percent": {"Nb 4d": 69, "N 2p": 21, "Sc 3d": 7, "the rest": 3}, "states_at_the_fermi_level_per_eV_per_atom_of_its_element": {"Sc 3d": 0.22, "Nb 4d": 1.06, "N 2p": 0.16}}, "ground_state": {"method": "r²SCAN", "program": "our DFT code", "energy_above_hull_meV_per_atom": 109, "magnetic_order": "none"}, "notes_on_the_results": {"notes": ["Within 1.5 eV of the Fermi level the density of states, per eV and atom and averaged over about 0.1 eV, is highest (0.39) at +0.05 eV. Within 1.5 eV of the Fermi level it is lowest (0.096) at the lower end of that range."]}, "run_times": {"this_property": ["Our DFT code, r²SCAN single point with density of states (8 atoms, 588 k-points, 3,549-point k-mesh for the density of states): 19 s on 16 vCPUs (AMD EPYC)."]}}